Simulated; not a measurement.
{"film": "amorphous In–Ga–Zn oxide (In:Ga:Zn = 1:3:2)", "defect": "one H in an oxygen vacancy", "method": "Plane-wave PAW DFT in VASP 6.6.1, with the potentials In_d, Ga_d_GW, Zn, O and H, at 450 eV, in a periodic amorphous cell of about 72 metal atoms, made self-consistent at the one k-point (¼, ¼, ¼). Each run begins with a rough one in PBEsol, which in a charged cell gives a BRMIX warning, as it starts from neutral atoms. Every run is a single point at a structure that r²SCAN relaxed in our DFT code, in a cell that a learned potential had quenched. A defect's structure is a minimum from a search about one site. It needn't be the lowest there, nor its charge the stable one. The cell has one defect for about 100 O, and a uniform background cancels any charge. Its O are matched to the perfect film's by the least movement, which also names any vacant site, and a distance from the defect is from the nearest of that site and its H. r²SCAN and LAK are meta-GGAs, and HSE06 is a screened hybrid. A quadrupole coupling, as NMR sees it, is C_Q = eQV_zz/h, where V_zz is the largest principal value in size of the electric field gradient at the nucleus, with the atoms at rest and no spin. η is that tensor's asymmetry, from 0 to 1, and near 1 the sign of C_Q means little. Q is 2.85783 for ²H, −25.58 for ¹⁷O, 772 for ¹¹⁵In, 107 for ⁷¹Ga and 122 for ⁶⁷Zn, in mb (Pyykkö, Mol. Phys. 116, 1328, 2018), the last good to 8%. The cores are frozen, so their polarisation is left out. The atoms described are any H, any hydroxyl's O, the nearest metal to any H on metal and, where electrons are trapped, the nearby metal or pair of metals whose spheres gain most s electrons in r²SCAN. Beside an H, those must also match the metals that hold the electrons in our DFT code. If that leaves no O or no metal, the most changed one is added, which is that within 4 Å whose 1s level the defect moves most, up or down. In, Ga and Zn count as bonded to O within 2.65, 2.35 and 2.5 Å, and to H within 2.45, 2.2 and 2.25, and H to O within 1.3.", "film's_making": "The film is modelled by 8 cubic, periodic and stoichiometric cells of 168 atoms, with no surface and no hydrogen of their own. A learned potential cooled each from a melt, at 10 K/ps from 1,900 to 700 K, at no pressure. r²SCAN relaxed the cells to zero pressure, though a cube keeps a shear stress of about 1 GPa, and aged them: it put a vacancy (neutral, and +2) or a proton at each O, or a hydride beside each metal atom, relaxed, undid that and relaxed again, and kept any form that was over 0.04 eV lower with no O–O or metal–metal bond. A wider search can still find lower ones. A sputtered or ALD film isn't made so, and its structure may differ.", "known_errors": "Against PySCF's r²SCAN with all electrons in 11 small molecules, the gradients at In, Ga and Zn were on average 10 to 12% too small with the usual potentials, and 2 to 4% with semicore ones, which free the next s and p shells. With either they were about 4% too small at O, and 3% too large at H. In four cells of amorphous InGaZnO₄, semicore potentials raised In's by 10%, Ga's by 9% and Zn's by 4%. No value here is corrected for that. In five defects' cells with the usual potentials, a cutoff of 600 eV or four k-points moved an element's in r²SCAN by under 1% on average. No larger cell was tried, and no second code has repeated a film.", "lab_check": "Against seven measured couplings of Zn, Ga and O in crystalline oxides and hydroxides, r²SCAN's median miss was 20%, which misses our bar of 15%, LAK's 20% and HSE06's 18%. r²SCAN's were 20 to 26% too small at three Ga, 43% at the one Zn, and up to 17% too large at three O. With semicore potentials, which we tried afterwards, its median miss was 18%. We found none at In or H, or in a film.", "series": "Quadrupole couplings: single H atoms in oxygen vacancies in amorphous In–Ga–Zn oxide (In:Ga:Zn = 1:3:2)", "cell": {"name": "cell 1, site 87, from a later search", "atoms_with_no_defect": "In12 Ga36 Zn24 O96", "side_Å": 12.82, "film's_density_g/cm³": 5.48}, "charge": "−1", "hydrogen_is": "H on metal", "metals_about_the_vacant_site_in_the_perfect_film": "In2GaZn", "atoms_within_4_Å_of_the_defect_or_described_below,_by_their_numbers_in_this_cell,_xyz_in_Å": "the vacant site: 1.48 -1.94 -0.37; H 167: 0.00 0.00 0.00; In 3: -1.13 1.18 0.72; In 9: 2.40 -0.73 -1.33; In 8: 2.83 -2.93 0.52; Zn 60: -0.53 -1.77 1.03; Ga 16: 0.58 -3.77 -1.34; O 117: -0.80 -2.67 -0.70; O 153: 0.96 0.38 -2.30; O 134: 1.14 -4.38 0.35; O 166: 1.10 -1.21 2.10; O 96: -2.08 -0.65 1.53; O 139: 2.28 -3.84 -2.16; Ga 22: 1.37 0.61 2.46; O 91: -0.26 1.46 2.63; O 76: -0.35 3.00 0.05; O 147: 2.23 1.68 1.17; Zn 69: 0.45 2.22 -2.20; O 148: 0.41 -2.24 -3.37; O 142: -1.87 -0.61 -2.53; O 125: -2.97 1.18 -0.38; O 106: 4.64 -1.49 0.16; Ga 29: -0.18 -0.49 -3.37; O 123: 3.20 -1.25 -3.30; Ga 44: 1.42 3.21 0.45; Ga 39: -2.63 1.01 -2.19; O 116: 2.78 -3.38 2.63; Zn 48: 2.31 -2.80 -3.83; Ga 42: -2.24 -2.30 -1.81; Ga 37: 1.08 -2.77 3.24; O 140: 4.28 -4.40 0.20; O 110: -1.39 2.16 -2.79; O 118: -0.62 -3.25 2.51; O 98: 1.93 3.07 -1.32; O 131: 4.10 0.76 -1.28", "about_this_form": ["Its H is bonded as at charge +1, and metals nearby trap the two further electrons. Except in Ga-rich films with no In, such forms nearly always lie over their site's form at +1 in HSE06, even with the Fermi level at the conduction edge."], "nuclei": [{"nucleus": "²H of atom 167", "is": "an H on metal", "neighbours_(and_how_many_O_each_metal_has)": "In at 1.79 Å (4 O), Zn at 2.11 Å (4 O); nearest O at 2.52 and 2.66 Å", "C_Q_MHz": {"r²SCAN": 0.047, "LAK": 0.049, "HSE06": 0.048}, "η": {"r²SCAN": 0.27, "LAK": 0.28, "HSE06": 0.29}}, {"nucleus": "¹⁷O of atom 106", "is": "the most changed O within 4 Å", "neighbours_(and_how_many_O_each_metal_has)": "Ga at 1.79 Å (4 O), Ga at 1.96 Å (5 O), In at 2.33 Å (4 O)", "from_the_defect_Å": 3.23, "in_the_perfect_film": "Ga at 1.84 Å (4 O), Ga at 2.03 Å (5 O), In at 2.40 Å (5 O), In at 2.61 Å (5 O)", "moved_from_there_Å": 0.31, "in_the_perfect_film_in_r²SCAN": {"C_Q_MHz": 5.48, "η": 0.34}, "C_Q_MHz": {"r²SCAN": 5.42, "LAK": 5.1, "HSE06": 5.63}, "η": {"r²SCAN": 0.31, "LAK": 0.34, "HSE06": 0.31}}, {"nucleus": "¹¹⁵In of atom 3", "is": "the nearest metal to an H on metal", "neighbours": "O at 2.09, 2.12, 2.14 and 2.22 Å; H at 1.79 Å; nearest metal Zn at 3.03 Å", "from_the_defect_Å": 1.79, "in_the_perfect_film": "O at 2.06, 2.10, 2.12, 2.16 and 2.32 Å; nearest metal Zn at 2.96 Å", "moved_from_there_Å": 0.66, "in_the_perfect_film_in_r²SCAN": {"C_Q_MHz": 403, "η": 0.2}, "C_Q_MHz": {"r²SCAN": -104, "LAK": -105, "HSE06": -109}, "η": {"r²SCAN": 0.64, "LAK": 0.62, "HSE06": 0.64}}, {"nucleus": "¹¹⁵In of atom 9", "is": "a metal with a share of the trapped electrons", "neighbours": "O at 2.05, 2.19 and 2.27 Å; nearest metal In at 2.91 Å", "from_the_defect_Å": 1.8, "in_the_perfect_film": "O at 2.04, 2.06, 2.11, 2.14 and 2.61 Å; nearest metal Ga at 2.94 Å", "moved_from_there_Å": 0.34, "s_electrons_gained_in_r²SCAN": 0.17, "in_the_perfect_film_in_r²SCAN": {"C_Q_MHz": 265, "η": 0.86}, "C_Q_MHz": {"r²SCAN": -364, "LAK": -376, "HSE06": -383}, "η": {"r²SCAN": 0.69, "LAK": 0.65, "HSE06": 0.67}}, {"nucleus": "¹¹⁵In of atom 8", "is": "a metal with a share of the trapped electrons", "neighbours": "O at 2.08, 2.16, 2.24 and 2.33 Å; nearest metal In at 2.91 Å", "from_the_defect_Å": 1.9, "in_the_perfect_film": "O at 2.03, 2.08, 2.10, 2.19 and 2.40 Å; nearest metal Ga at 2.93 Å", "moved_from_there_Å": 0.3, "s_electrons_gained_in_r²SCAN": 0.07, "in_the_perfect_film_in_r²SCAN": {"C_Q_MHz": -268, "η": 0.56}, "C_Q_MHz": {"r²SCAN": -225, "LAK": -238, "HSE06": -238}, "η": {"r²SCAN": 0.71, "LAK": 0.65, "HSE06": 0.71}}], "other_atoms_within_4_Å": {"columns": "the atom (and its neighbours), its distance from the defect in Å, C_Q in MHz in the perfect film in r²SCAN, the same here in r²SCAN, LAK and HSE06, and η here in r²SCAN", "rows": ["Zn 60 (4 O and 1 H, was 5 O) 2.11 -19.2 11.7 11.9 12.1 0.81", "Ga 16 (4 O, was 6 O) 2.25 19.6 29.8 29.9 30.5 0.04", "O 117 (Ga2Zn) 2.42 4.36 5.29 4.96 5.47 0.39", "O 153 (InGaZn) 2.52 4.47 5.47 5.09 5.67 0.56", "O 134 (InGaZn, was InGaZn2) 2.56 2.15 3.69 3.51 3.79 0.53", "O 166 (Ga2Zn) 2.60 -5.26 -4.63 -4.44 -4.79 0.79", "O 96 (In2GaZn, was InGaZn) 2.66 4.33 -2.84 -2.76 -2.85 0.33", "O 139 (Ga2Zn) 2.73 -2.49 -3.44 -3.30 -3.56 0.79", "Ga 22 (4 O) 2.88 11.7 11.1 11.1 11.5 0.28", "O 91 (InGaZn) 3.02 5.11 5.45 5.08 5.67 0.14", "O 76 (InGaZn, was InGaZn2) 3.02 2.67 3.92 3.70 4.06 0.40", "O 147 (InGa2) 3.03 4.50 5.66 5.33 5.88 0.35", "Zn 69 (4 O, was 5 O) 3.16 -20.7 -21.5 -21.8 -22.1 0.99", "O 148 (Ga2Zn, was Ga3Zn) 3.20 -3.88 -4.03 -3.87 -4.14 0.72", "O 142 (Ga3) 3.21 5.32 5.39 5.00 5.60 0.12", "O 125 (In2Ga) 3.22 3.74 3.14 2.93 3.29 0.41", "Ga 29 (4 O) 3.41 11.5 13.8 14.0 14.7 0.78", "O 123 (InGaZn) 3.47 4.74 4.91 4.59 5.08 0.61", "Ga 44 (4 O) 3.54 -11.0 -8.8 -8.8 -9.2 0.80", "Ga 39 (4 O) 3.57 8.7 -9.8 -9.8 -10.2 0.89", "O 116 (InGa2Zn) 3.57 2.51 2.21 2.09 2.33 0.96", "Zn 48 (4 O) 3.67 21.9 21.5 21.9 22.1 0.79", "Ga 42 (4 O) 3.68 19.4 17.2 17.2 17.8 0.55", "Ga 37 (5 O) 3.73 18.4 19.3 19.4 19.9 0.28", "O 140 (InGaZn) 3.77 5.43 5.31 4.90 5.57 0.31", "O 110 (InGaZn) 3.79 3.48 3.97 3.67 4.14 0.33", "O 118 (Ga2Zn2) 3.80 -3.04 -2.84 -2.70 -3.00 0.91", "O 98 (Ga2Zn) 3.86 -2.69 -2.77 -2.63 -2.90 0.71", "O 131 (In2Ga2) 3.88 2.61 -1.97 -1.90 -2.06 0.96"]}, "run_times": ["r²SCAN ground state, with core levels and field gradients, in VASP, 2 runs (168 atoms): 680 to 764 s each on 16 vCPUs (AMD EPYC).", "LAK ground state, with core levels and field gradients, in VASP (168 atoms): 1,167 s on 16 vCPUs (AMD EPYC).", "HSE06 ground state, with core levels and field gradients, in VASP (168 atoms): 2,774 s on 16 vCPUs (Intel Xeon)."]}